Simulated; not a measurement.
{"fragment": "Al(C2H5)Cl2", "formula": "AlC2H5Cl2", "face": "RuAl(110)", "about": "Part of a network of reactions for the thermal atomic layer deposition of RuAl on itself. The slab was cut from the crystal at rev-vdW-DF2's lattice (a = 2.993 Å), and is 6.3 Å thick, with its lowest 50% of atoms held and Al and Ru outermost. In rev-vdW-DF2 its surface energy is 42% above that of the lowest face that was tried, (100), at chemical potentials midway between those of the film's equilibria with its two neighbouring solids. In rev-vdW-DF2's tests of this slab with Cl, CO and an adatom, a finer k-mesh than the energies' moved an energy of adsorption by up to 0.007 eV (0.4%), a wider cell (where the site was the same) by 0.01 eV (0.6%), and more held layers by 0.05 eV (2.7%), where the percentages are of those energies' mean size. The clean slab has no moment in rev-vdW-DF2, but r²SCAN+rVV10 has a magnetic state that is 1 meV an atom lower, which isn't used.", "method": "Plane-wave PAW DFT. rev-vdW-DF2 made the structures and vibrations, from starts that learned potentials proposed, and r²SCAN+rVV10, optB88-vdW and RPBE are single points on those structures. optB88-vdW is close kin to rev-vdW-DF2, so their agreement shows little, and RPBE has no dispersion, so it binds large fragments too weakly. A star marks what is adsorbed. Each fragment is alone in its cell on a clean face, where a film that grows is crowded and rough. Energies are electronic, with no zero-point energy unless they say so. The slab is Al32Ru32, with its lowest 32 atoms held, in a cell of 1.01 nm² by 25 Å, with a dipole correction. Its k-mesh is 2×2 shifted for structures and 3×3 for energies, which are extrapolated from a Gaussian smearing of 0.2 eV. Each energy had a search for lower electronic states. rev-vdW-DF2's also tested for a magnet, and the other methods have spin only where it found one. Free molecules and solids were relaxed in rev-vdW-DF2 too, in cells and meshes of their own, and each method has one cutoff for them and the slab. Atoms count as bonded within 1.22 times the sum of their covalent radii plus 0.1 Å, and hollows of different stacking aren't told apart. Wavenumbers are with the slab held still, so by the reduced mass the stretch of a bond to one of its atoms is too low, by up to about half where that atom is much the lighter.", "search": "The learned potential PET-MAD relaxed 112 starts, which were made by docking it at random sites. It then tried 96 changes to the lowest. Another learned potential relaxed 144 more starts. DFT relaxed 5 of the proposed structures.", "known_errors": ["Against 9 binding energies of H, O and small molecules on Ru, Rh and Ir, derived from measurements, the mean absolute error was 0.33 eV (29% of the mean size) in rev-vdW-DF2, 0.49 (43%) in r²SCAN+rVV10, 0.33 (29%) in optB88-vdW and 0.29 (25%) in RPBE. In rev-vdW-DF2, all of them were too strong. RPBE's error is mostly that of NH₃ and two alkanes, which it binds too weakly or not at all. In rev-vdW-DF2, 7 differences between them of over 0.2 eV (0.61 on average) were 25% off, and 100% had the right sign. So rev-vdW-DF2 missed our pass mark (0.2 eV and 25%, with differences under 50% off and 85% right in sign). Trends between faces are barely tested. No measured case had a halogen, a precursor or a large ligand, or was on Mo or a compound.", "In all 26 whole reactions that were checked against tabulated enthalpies (of metal halides, carbonyls and RuO₄), all four methods put the way from the gaseous precursor to the film too far uphill, by a mean 1.6 to 1.9 eV a molecule (47% to 57% of the mean size). Their spread doesn't show this error, and how it's shared among the steps is unknown.", "A random 75 early fragments were searched again, about three times as hard and from another seed. In rev-vdW-DF2 that found a state over 0.1 eV lower (3% of a mean formation energy) in 6 of them, by at most 0.8 eV. The larger ones among them had had about 50 to 65 starts on PET-MAD, where later ones have 112."], "first_starts_that_became_something_else_on_PET-MAD": {"Al(C2H5)Cl* + Cl*": 38, "Al(C2H5)* + 2 Cl*": 1}, "adsorption_energy_eV": {"reaction": "Al(C2H5)Cl2(g) → Al(C2H5)Cl2*", "rev-vdW-DF2": -2.37, "r²SCAN+rVV10": -2.69, "optB88-vdW": -2.35, "RPBE": -1.05, "range": "1.64 eV, 78% of their mean size (0.34 eV without RPBE)", "signs": "agree"}, "formation_energy_eV": {"reaction": "Al(solid) + 2 CH4(g) + 2 HCl(g) → Al(C2H5)Cl2* + 2.5 H2(g)", "rev-vdW-DF2": -3.12, "r²SCAN+rVV10": -3.36, "optB88-vdW": -3.35, "RPBE": -1.55, "range": "1.81 eV, 64% of their mean size (0.24 eV without RPBE)", "signs": "agree"}, "desorption": {"about": "Whole, by detailed balance with an ideal gas, assuming that every collision sticks with no barrier, on 15 sites a nm². It may react sooner. The adsorbate's atoms vibrate harmonically on a rigid slab, with imaginary modes and those under 50 cm⁻¹ raised to that, which understates the entropy of what is loosely bound.", "°C": [200, 300, 400], "rev-vdW-DF2_zero_point_change_on_adsorbing_eV": -0.02, "free_energy_of_adsorption_at_10_Pa_eV": {"rev-vdW-DF2": [-0.98, -0.7, -0.42], "r²SCAN+rVV10": [-1.31, -1.02, -0.74], "optB88-vdW": [-0.96, -0.68, -0.4], "RPBE": [0.33, 0.61, 0.89]}, "log10_rate_constant_per_s": {"rev-vdW-DF2": [-6.6, -2.3, 0.6], "r²SCAN+rVV10": [-10.1, -5.2, -1.8], "optB88-vdW": [-6.4, -2.2, 0.8], "RPBE": [7.4, 9.2, 10.5], "range": [17.5, 14.4, 12.3], "range_without_RPBE": [3.7, 3.0, 2.6]}}, "in_rev-vdW-DF2": {"bonded": "Al to 1 Al and 2 Ru; Cl to 1 Ru (×2)", "bonds_to_the_slab_Å": {"Al1–Ru(s)": [2.66, 2.71], "Al1–Al(s)": [2.71], "Cl9–Ru(s)": [2.58], "Cl10–Ru(s)": [2.57]}, "own_bonds_Å": {"Al1–C2": 1.99, "C2–C5": 1.52, "Al1–Cl9": 2.24, "Al1–Cl10": 2.23}, "bader_charge_e": -0.11, "bader_charges_e": {"Al1": 2.0, "C2": -0.63, "C5": 0.03, "Cl9": -0.72, "Cl10": -0.72}, "work_function_eV": {"clean": 4.91, "with_it": 4.81}, "d_band_centre_of_the_bonded_atoms_when_clean_eV": -0.83, "largest_move_of_a_slab_atom_Å": 0.18, "wavenumbers_cm-1": "54 60 66 100 115 131 136 157 164 223 244 272 344 411 570 596 868 921 992 1136 1193 1285 1332 1379 1424 2553 2903 2944 2952 3001", "poses_and_their_eV_above_it_on_the_structures_mesh": [["Al to 1 Al and 2 Ru; Cl to 1 Ru (×2)", 0.0], ["Al to 1 Al and 2 Ru; Cl to 1 Ru (×2)", 0.09], ["Al to 1 Al and 2 Ru; C to 1 Ru; Cl to 1 Ru", 0.21], ["Al to 1 Al and 2 Ru; Cl to 1 Ru", 0.24], ["Al to 1 Al and 2 Ru; Cl to 1 Al; Cl to 1 Ru", 0.26]], "structure_Å": "Al1 0.00 0.00 2.19; C2 -1.33 0.98 3.30; H3 -2.30 0.48 3.18; H4 -1.01 0.81 4.35; C5 -1.47 2.48 3.06; H6 -2.22 2.96 3.72; H7 -0.52 3.03 3.17; H8 -1.86 2.69 2.02; Cl9 2.05 0.80 2.62; Cl10 -0.12 -2.18 2.65; Al(s) -1.18 0.77 -0.12; Ru(s) 1.44 0.84 0.12; Ru(s) -0.37 -1.72 0.13"}, "run_times": ["a search for a fragment's poses with the learned potential PET-MAD (74 atoms): 470 s on 16 vCPUs (AMD EPYC).", "relaxations with a learned potential, and not DFT (74 atoms): 28 s on one shared H100.", "rev-vdW-DF2 relaxation of a slab, 6 runs (64 to 74 atoms): 22 to 102 s each on 16 vCPUs (AMD EPYC).", "rev-vdW-DF2 single point on a slab, with a search for lower electronic states, 3 runs (64 to 74 atoms): 15 to 615 s each on 16 vCPUs (AMD EPYC, Intel Xeon).", "r²SCAN+rVV10 single point on a slab, with a search for lower electronic states, 2 runs (64 to 74 atoms): 115 to 202 s each on 16 vCPUs (AMD EPYC, Intel Xeon).", "optB88-vdW single point on a slab, with a search for lower electronic states, 2 runs (64 to 74 atoms): 29 to 50 s each on 16 vCPUs (AMD EPYC).", "RPBE single point on a slab, with a search for lower electronic states, 2 runs (64 to 74 atoms): 24 to 31 s each on 16 vCPUs (AMD EPYC).", "rev-vdW-DF2 force constants of an adsorbate by finite differences in the DFT code, 2 runs (74 atoms): 363 to 545 s each on 16 vCPUs (AMD EPYC, Intel Xeon)."]}